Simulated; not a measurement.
{"material": "ScAg₄ on Si(001)", "family": "metallic compounds on silicon and germanium", "design": {"semiconductor": "Si", "face": "(001)", "contact": "ScAg4"}, "name": "ScAg₄ on Si(001)", "semiconductor": "Si", "semiconductor_face": "(001)", "contact": "ScAg4", "contact_structure": "relaxed from COD 2105374", "contact_space_group": "I4/m", "spin": "none, so any magnetic order is left out", "terminating_element": null, "segregated_element": null, "method": "Periodic cells of alternating semiconductor and contact, each with two interfaces and its own orientation of the contact, which takes the strain. The learned potential PET-MAD chose each cell's endings and arrangement. Our DFT code then relaxed all but the semiconductor's middle in r²SCAN (PAW, 480 eV). A barrier joins r²SCAN's Fermi level to the bulk's HSE06 band edges through the electrostatic potential in that middle, with spin–orbit coupling in the valence edge. It and the interface energy are means of the cell's two interfaces. The interface energy is against the bulk semiconductor and the strained contact, whose strain energy is the learned potential's, at the chemical potentials given, which are in the middle of any range that is left free, and against the pure element for any added atoms. That with no reservoir has each cell at the potentials that favour it least, of those that the two crystals allow. A relaxation has settled once its forces are under 0.12 eV/Å and the next step promises under 0.03 eV, or once they are under 0.35 eV/Å and two steps have gained under 0.03 eV.", "check_against_measurements": {"summary": "This method failed its comparison with measurements on such contacts. Against published barriers of 12 compound contacts on Si and Ge, half of them sputtered nitrides and most with one reading, it was 0.30 eV off (root mean square). The difference between two contacts was 0.36 eV off, which is worse than the 0.26 eV of predicting none, and had the right sign in only 7 of 18 pairs that differ by 0.2 eV or more. Three of the nitrides, including the worst miss, had an amorphous layer at the interface, which the calculation lacks, but it fails without them too. SiGe and interface energies are unchecked. So these values are this method's, and aren't known to be a real contact's.", "properties": {}}, "notes": ["every interface is clean and at 0 K; the search lets the outer 3 to 4 Å of each crystal mix, which for a reactive metal can take up most or all of the contact, as that may be only 11 Å thick", "the search is short and can miss the lowest arrangement, and the barriers have no image lowering or band bending", "the k-mesh is shifted to leave out the zone's centre, so states at a band's very edge aren't sampled; a negative barrier means that the Fermi level lies in the band, and its size is rough", "VASP supplied the band edges' small steps from the k-mesh to the true extrema, and the spin–orbit shift"], "caution": "Some of these results are doubtful; see the notes after them.", "electron_barrier_eV": 0.05, "hole_barrier_eV": 1.07, "hse06_band_gap_eV": 1.12, "interface_energy_J_per_m2": 0.51, "interface_energy_with_no_reservoir_J_per_m2": 0.83, "values_are": "means over the cells", "cells_without_a_result": 0, "barrier_standard_error_eV": 0.1, "barrier_standard_error_is": "from the 0.14 eV by which such a contact's cells usually scatter", "chemical_potentials_against_the_elements_eV": {"Si": 0.0, "Sc": -0.49, "Ag": -0.12}, "cells": [{"contact_face": "(110)", "contact_strains_percent": [6.9, -2.9], "area_angstrom2": 59.2, "formula": "Ag36Sc14Si64", "electron_barrier_eV": 0.03, "hole_barrier_eV": 1.09, "interface_energy_J_per_m2": 0.38, "k_mesh": [6, 4, 1], "largest_force_eV_per_angstrom": 0.062, "relaxation_settled": true, "thickest_mixed_layer_angstrom": 0.0, "contact_atoms": 50, "contact_atoms_over_3.6_angstrom_from_the_semiconductors": 32, "structure_from_the_learned_potential": {"lattice_angstrom": [[3.846, 3.846, 0.0], [-7.693, 7.693, 0.0], [2.872, -1.537, 37.031]], "species": ["Ag", "Ag", "Ag", "Ag", "Ag", "Ag", "Ag", "Ag", "Ag", "Sc", "Sc", "Sc", "Sc", "Si", "Si", "Si", "Si", "Si", "Si", "Si", "Si", "Si", "Si", "Si", "Si", "Si", "Si", "Si", "Si", "Si", "Si", "Si", "Si", "Si", "Si", "Si", "Si", "Si", "Si", "Si", "Si", "Si", "Si", "Si", "Si", "Si", "Si", "Si", "Si", "Si", "Si", "Si", "Si", "Si", "Si", "Si", "Si", "Si", "Si", "Si", "Si", "Si", "Si", "Si", "Si", "Si", "Si", "Si", "Si", "Si", "Si", "Si", "Si", "Si", "Si", "Si", "Si", "Sc", "Sc", "Sc", "Sc", "Ag", "Ag", "Ag", "Ag", "Ag", "Ag", "Ag", "Ag", "Ag", "Ag", "Ag", "Ag", "Sc", "Sc", "Sc", "Ag", "Ag", "Ag", "Ag", "Ag", "Ag", "Ag", "Ag", "Ag", "Ag", "Ag", "Ag", "Sc", "Sc", "Sc", "Ag", "Ag", "Ag"], "cartesian_positions_angstrom": [[-2.163, 5.336, -14.455], [-5.954, 6.74, -14.313], [1.799, 4.056, -14.227], [-1.251, 7.974, -13.598], [-1.022, 2.977, -13.546], [-4.413, 9.402, -13.0], [0.028, 5.664, -12.712], [0.341, 0.827, -12.703], [-3.776, 6.447, -12.597], [1.779, 3.766, -11.23], [-2.033, 3.906, -11.085], [-1.887, 7.752, -10.803], [-5.669, 7.672, -10.71], [-0.069, 1.927, -10.41], [-3.862, 9.67, -10.354], [0.002, 5.762, -10.235], [-3.811, 5.766, -10.173], [1.951, 5.745, -8.878], [1.898, 1.991, -8.876], [-1.886, 5.734, -8.777], [-1.972, 9.626, -8.759], [-5.78, 7.746, -7.485], [1.917, 3.862, -7.468], [-1.907, 3.8, -7.462], [-1.917, 7.682, -7.45], [-0.004, 0.003, -6.124], [0.006, 3.845, -6.112], [0.017, 7.692, -6.117], [-3.856, 7.696, -6.124], [0.0, 1.923, -4.76], [0.0, 5.77, -4.76], [-3.846, 5.77, -4.76], [-3.846, 9.616, -4.76], [-5.77, 5.77, -3.4], [1.923, 1.923, -3.4], [-1.923, 1.923, -3.4], [-1.923, 5.77, -3.4], [-5.77, 7.693, -2.04], [1.923, 3.846, -2.04], [-1.923, 3.846, -2.04], [-1.923, 7.693, -2.04], [0.0, 7.693, -0.68], [-3.846, 7.693, -0.68], [0.0, 0.0, -0.68], [0.0, 3.846, -0.68], [-3.846, 5.77, 0.68], [-3.846, 9.616, 0.68], [0.0, 1.923, 0.68], [0.0, 5.77, 0.68], [-1.923, 1.923, 2.04], [-1.923, 5.77, 2.04], [-1.923, 9.616, 2.04], [-5.77, 9.616, 2.04], [-1.923, 3.846, 3.4], [-1.923, 7.693, 3.4], [-5.77, 7.693, 3.4], [1.923, 3.846, 3.4], [0.0, 0.0, 4.76], [0.0, 3.846, 4.76], [-3.846, 3.846, 4.76], [-3.846, 7.693, 4.76], [0.006, 1.921, 6.125], [0.008, 5.766, 6.124], [-3.861, 5.772, 6.116], [-3.855, 9.618, 6.112], [-1.93, 5.781, 7.449], [-5.788, 5.817, 7.46], [1.934, 5.713, 7.485], [-5.764, 9.599, 7.47], [-1.865, 3.835, 8.752], [-1.954, 7.731, 8.77], [1.955, 3.777, 8.876], [-5.798, 7.716, 8.878], [-0.032, 7.7, 10.158], [-3.848, 7.705, 10.227], [0.015, 3.798, 10.342], [-7.623, 7.699, 10.417], [1.824, 5.798, 10.713], [-1.961, 5.718, 10.795], [-5.63, 9.704, 11.226], [-5.659, 5.713, 11.08], [-0.079, 7.024, 12.587], [-0.352, 1.116, 12.708], [-3.896, 7.798, 12.701], [0.531, 4.073, 12.984], [-6.704, 6.64, 13.53], [-2.608, 5.493, 13.587], [-5.652, 9.424, 14.22], [-1.7, 8.14, 14.437], [-1.757, 2.884, 14.317], [-0.703, 0.454, 15.358], [-4.481, 6.882, 15.319], [-0.444, 5.658, 15.274], [0.526, 3.153, 16.13], [-3.398, 9.538, 16.202], [-3.244, 4.434, 16.245], [-6.046, 8.386, 17.112], [-2.157, 7.091, 17.084], [-2.138, 2.002, 17.2], [2.781, 3.365, 18.09], [-4.945, 5.91, 18.042], [-0.98, 4.654, 18.043], [0.115, 2.188, 18.98], [-3.758, 8.581, 18.938], [-3.86, 3.438, 18.975], [1.164, 4.848, 19.934], [-6.466, 7.408, 19.918], [-2.696, 6.094, 19.822], [-1.594, 3.659, 20.773], [2.423, 2.405, 20.822], [-5.346, 4.948, 20.888], [-0.358, 1.214, 21.696], [-4.11, 7.645, 21.678], [-0.547, 6.284, 21.748]]}, "structure_relaxed_in_r2scan": {"lattice_angstrom": [[3.846, 3.846, 0.0], [-7.693, 7.693, 0.0], [2.925, -1.534, 37.026]], "species": ["Ag", "Ag", "Ag", "Ag", "Ag", "Ag", "Ag", "Ag", "Ag", "Sc", "Sc", "Sc", "Sc", "Si", "Si", "Si", "Si", "Si", "Si", "Si", "Si", "Si", "Si", "Si", "Si", "Si", "Si", "Si", "Si", "Si", "Si", "Si", "Si", "Si", "Si", "Si", "Si", "Si", "Si", "Si", "Si", "Si", "Si", "Si", "Si", "Si", "Si", "Si", "Si", "Si", "Si", "Si", "Si", "Si", "Si", "Si", "Si", "Si", "Si", "Si", "Si", "Si", "Si", "Si", "Si", "Si", "Si", "Si", "Si", "Si", "Si", "Si", "Si", "Si", "Si", "Si", "Si", "Sc", "Sc", "Sc", "Sc", "Ag", "Ag", "Ag", "Ag", "Ag", "Ag", "Ag", "Ag", "Ag", "Ag", "Ag", "Ag", "Sc", "Sc", "Sc", "Ag", "Ag", "Ag", "Ag", "Ag", "Ag", "Ag", "Ag", "Ag", "Ag", "Ag", "Ag", "Sc", "Sc", "Sc", "Ag", "Ag", "Ag"], "cartesian_positions_angstrom": [[-2.172, 5.347, -14.45], [-5.965, 6.754, -14.28], [1.78, 4.058, -14.228], [-1.293, 7.97, -13.57], [-1.078, 2.973, -13.559], [-4.435, 9.415, -12.989], [0.024, 5.67, -12.7], [0.355, 0.895, -12.682], [-3.756, 6.423, -12.566], [1.81, 3.746, -11.227], [-2.028, 3.922, -11.072], [-1.904, 7.757, -10.745], [-5.703, 7.636, -10.67], [-0.06, 1.942, -10.379], [-3.888, 9.648, -10.337], [0.018, 5.753, -10.233], [-3.814, 5.748, -10.142], [1.948, 5.745, -8.875], [1.878, 1.991, -8.864], [-1.868, 5.736, -8.774], [-1.997, 9.613, -8.732], [-5.782, 7.737, -7.484], [1.922, 3.862, -7.467], [-1.902, 3.805, -7.465], [-1.912, 7.678, -7.44], [-0.002, 0.001, -6.123], [0.008, 3.845, -6.112], [0.02, 7.694, -6.117], [-3.857, 7.693, -6.128], [0.0, 1.923, -4.76], [0.0, 5.77, -4.76], [-3.846, 5.77, -4.76], [-3.846, 9.616, -4.76], [-5.77, 5.77, -3.4], [1.923, 1.923, -3.4], [-1.923, 1.923, -3.4], [-1.923, 5.77, -3.4], [-5.77, 7.693, -2.04], [1.923, 3.846, -2.04], [-1.923, 3.846, -2.04], [-1.923, 7.693, -2.04], [0.0, 7.693, -0.68], [-3.846, 7.693, -0.68], [0.0, 0.0, -0.68], [0.0, 3.846, -0.68], [-3.846, 5.77, 0.68], [-3.846, 9.616, 0.68], [0.0, 1.923, 0.68], [0.0, 5.77, 0.68], [-1.923, 1.923, 2.04], [-1.923, 5.77, 2.04], [-1.923, 9.616, 2.04], [-5.77, 9.616, 2.04], [-1.923, 3.846, 3.4], [-1.923, 7.693, 3.4], [-5.77, 7.693, 3.4], [1.923, 3.846, 3.4], [0.0, 0.0, 4.76], [0.0, 3.846, 4.76], [-3.846, 3.846, 4.76], [-3.846, 7.693, 4.76], [-0.0, 1.923, 6.124], [0.008, 5.769, 6.128], [-3.869, 5.769, 6.117], [-3.858, 9.618, 6.113], [-1.938, 5.786, 7.441], [-5.795, 5.813, 7.465], [1.933, 5.724, 7.485], [-5.772, 9.6, 7.47], [-1.854, 3.851, 8.73], [-1.986, 7.729, 8.774], [1.968, 3.781, 8.866], [-5.802, 7.718, 8.877], [-0.038, 7.718, 10.14], [-3.872, 7.713, 10.232], [0.035, 3.819, 10.332], [-7.637, 7.68, 10.388], [1.848, 5.832, 10.67], [-1.949, 5.711, 10.742], [-5.666, 9.724, 11.225], [-5.669, 5.694, 11.076], [-0.11, 7.046, 12.565], [-0.371, 1.054, 12.687], [-3.903, 7.798, 12.698], [0.558, 4.059, 12.982], [-6.659, 6.646, 13.548], [-2.585, 5.502, 13.564], [-5.653, 9.416, 14.228], [-1.707, 8.125, 14.441], [-1.759, 2.873, 14.284], [-0.708, 0.437, 15.347], [-4.467, 6.866, 15.335], [-0.437, 5.639, 15.26], [0.517, 3.147, 16.142], [-3.389, 9.535, 16.224], [-3.245, 4.428, 16.25], [-6.037, 8.384, 17.102], [-2.139, 7.085, 17.084], [-2.127, 1.996, 17.185], [2.788, 3.368, 18.084], [-4.93, 5.909, 18.055], [-0.984, 4.658, 18.043], [0.119, 2.183, 18.968], [-3.748, 8.572, 18.94], [-3.832, 3.433, 18.978], [1.171, 4.852, 19.935], [-6.462, 7.402, 19.924], [-2.683, 6.097, 19.838], [-1.568, 3.663, 20.772], [2.43, 2.403, 20.798], [-5.321, 4.946, 20.882], [-0.346, 1.226, 21.686], [-4.094, 7.656, 21.679], [-0.524, 6.298, 21.763]]}}, {"contact_face": "(110)", "contact_strains_percent": [3.8, 0.0], "area_angstrom2": 118.4, "formula": "Ag72Sc27Si125", "electron_barrier_eV": 0.08, "hole_barrier_eV": 1.04, "interface_energy_J_per_m2": 0.65, "rough_electron_barriers_at_the_semiconductors_upper_and_lower_faces_from_the_field_in_its_middle_eV": [0.01, 0.14], "depth_of_the_deepest_atom_whose_bonding_differs_from_the_bulks_angstrom": 4.1, "k_mesh": [4, 2, 1], "largest_force_eV_per_angstrom": 0.1, "relaxation_settled": true, "thickest_mixed_layer_angstrom": 2.9, "contact_atoms": 99, "contact_atoms_over_3.6_angstrom_from_the_semiconductors": 61, "structure_from_the_learned_potential": {"lattice_angstrom": [[-7.693, 0.0, 0.0], [-3.846, -15.386, 0.0], [-2.626, -1.684, 36.307]], "species": ["Ag", "Ag", "Ag", "Ag", "Ag", "Ag", "Ag", "Ag", "Ag", "Ag", "Ag", "Ag", "Ag", "Ag", "Ag", "Ag", "Ag", "Si", "Sc", "Sc", "Sc", "Sc", "Sc", "Si", "Sc", "Si", "Ag", "Si", "Sc", "Si", "Si", "Si", "Si", "Si", "Si", "Si", "Si", "Sc", "Si", "Si", "Si", "Si", "Si", "Si", "Si", "Si", "Si", "Si", "Si", "Si", "Si", "Si", "Si", "Si", "Si", "Si", "Si", "Si", "Si", "Si", "Si", "Si", "Si", "Si", "Si", "Si", "Si", "Si", "Si", "Si", "Si", "Si", "Si", "Si", "Si", "Si", "Si", "Si", "Si", "Si", "Si", "Si", "Si", "Si", "Si", "Si", "Si", "Si", "Si", "Si", "Si", "Si", "Si", "Si", "Si", "Si", "Si", "Si", "Si", "Si", "Si", "Si", "Si", "Si", "Si", "Si", "Si", "Si", "Si", "Si", "Si", "Si", "Si", "Si", "Si", "Si", "Si", "Si", "Si", "Si", "Si", "Si", "Si", "Si", "Si", "Si", "Si", "Si", "Si", "Si", "Si", "Si", "Si", "Si", "Si", "Si", "Si", "Si", "Si", "Si", "Si", "Si", "Si", "Si", "Si", "Si", "Si", "Si", "Si", "Si", "Sc", "Sc", "Sc", "Sc", "Sc", "Sc", "Sc", "Si", "Ag", "Ag", "Ag", "Ag", "Ag", "Ag", "Ag", "Ag", "Ag", "Ag", "Ag", "Ag", "Ag", "Ag", "Ag", "Ag", "Ag", "Ag", "Ag", "Ag", "Ag", "Ag", "Ag", "Ag", "Sc", "Sc", "Sc", "Sc", "Sc", "Sc", "Ag", "Ag", "Ag", "Ag", "Ag", "Ag", "Ag", "Ag", "Ag", "Ag", "Ag", "Ag", "Ag", "Ag", "Ag", "Ag", "Ag", "Ag", "Ag", "Ag", "Ag", "Ag", "Ag", "Ag", "Sc", "Sc", "Sc", "Sc", "Sc", "Sc", "Ag", "Ag", "Ag", "Ag", "Ag", "Ag"], "cartesian_positions_angstrom": [[-1.885, -0.67, -13.887], [-5.211, -3.391, -13.891], [-7.085, -11.008, -13.553], [-8.397, -5.975, -13.745], [-3.836, -8.391, -13.586], [-10.354, -13.684, -13.474], [-2.427, -3.667, -13.21], [-4.318, -11.217, -12.822], [-6.926, -1.112, -12.883], [-7.533, -13.888, -12.66], [-8.898, -8.685, -12.618], [-5.574, -6.136, -12.791], [-3.964, -1.48, -12.302], [-7.427, -3.885, -12.209], [-5.872, -8.874, -11.814], [-2.872, -6.153, -11.95], [-9.154, -11.697, -11.632], [-3.72, -13.027, -11.027], [-5.464, -15.225, -11.0], [-6.302, -11.971, -10.755], [-7.695, -6.66, -10.823], [-9.449, -15.013, -10.699], [-5.142, -4.071, -10.654], [-7.913, -9.672, -10.398], [-1.927, -3.765, -10.479], [-7.447, -1.906, -10.393], [-3.817, -10.414, -10.226], [-3.703, -1.735, -9.912], [-3.959, -7.488, -9.716], [-5.91, -9.568, -9.075], [-1.846, -5.826, -8.927], [-9.651, -9.505, -8.869], [-5.99, -5.842, -8.859], [-4.995, -13.459, -8.788], [-10.311, -13.288, -8.802], [-5.737, -1.942, -8.731], [-1.638, -1.845, -8.711], [-7.682, -13.508, -8.194], [-5.757, -11.459, -7.589], [-5.829, -7.733, -7.506], [-9.669, -15.352, -7.492], [-9.662, -11.407, -7.48], [-1.949, -7.636, -7.462], [-5.649, -15.324, -7.418], [-1.879, -3.912, -7.507], [-5.754, -3.95, -7.484], [-3.837, -0.0, -6.133], [-7.688, -11.546, -6.155], [-7.719, -7.698, -6.112], [0.049, 0.008, -6.035], [-3.876, -11.515, -6.113], [-3.888, -7.702, -6.125], [-3.818, -3.853, -6.147], [-7.675, -3.852, -6.128], [-7.693, -13.462, -4.76], [-7.693, -9.616, -4.76], [-7.693, -5.77, -4.76], [-3.846, -13.462, -4.76], [-3.846, -9.616, -4.76], [-3.846, -5.77, -4.76], [-3.846, -1.923, -4.76], [-7.693, -1.923, -4.76], [-1.923, -1.923, -3.4], [-5.77, -13.462, -3.4], [-5.77, -9.616, -3.4], [-5.77, -1.923, -3.4], [-9.616, -13.462, -3.4], [-9.616, -9.616, -3.4], [-1.923, -5.77, -3.4], [-5.77, -5.77, -3.4], [-1.923, 0.0, -2.04], [-5.77, -11.539, -2.04], [-5.77, -7.693, -2.04], [-5.77, 0.0, -2.04], [-9.616, -11.539, -2.04], [-9.616, -7.693, -2.04], [-1.923, -3.846, -2.04], [-5.77, -3.846, -2.04], [-7.693, -3.846, -0.68], [0.0, 0.0, -0.68], [-3.846, -11.539, -0.68], [-3.846, -3.846, -0.68], [-3.846, 0.0, -0.68], [-7.693, -11.539, -0.68], [-7.693, -7.693, -0.68], [-3.846, -7.693, -0.68], [-7.693, -1.923, 0.68], [-3.846, -13.462, 0.68], [-3.846, -9.616, 0.68], [-3.846, -1.923, 0.68], [-7.693, -13.462, 0.68], [-7.693, -9.616, 0.68], [-7.693, -5.77, 0.68], [-3.846, -5.77, 0.68], [-5.77, -5.77, 2.04], [-5.77, -1.923, 2.04], [-9.616, -13.462, 2.04], [-1.923, -5.77, 2.04], [-1.923, -1.923, 2.04], [-5.77, -13.462, 2.04], [-5.77, -9.616, 2.04], [-9.616, -9.616, 2.04], [-5.77, -3.846, 3.4], [-5.77, 0.0, 3.4], [-9.616, -11.539, 3.4], [-1.923, -3.846, 3.4], [-1.923, 0.0, 3.4], [-5.77, -11.539, 3.4], [-5.77, -7.693, 3.4], [-9.616, -7.693, 3.4], [-3.846, -7.693, 4.76], [-3.846, -3.846, 4.76], [-3.846, 0.0, 4.76], [-7.693, -7.693, 4.76], [-7.693, -3.846, 4.76], [0.0, 0.0, 4.76], [-3.846, -11.539, 4.76], [-7.693, -11.539, 4.76], [-3.809, -5.763, 6.133], [-3.842, -1.928, 6.135], [-7.712, -13.474, 6.126], [-7.693, -5.778, 6.108], [-7.685, -1.929, 6.106], [-3.869, -13.454, 6.105], [-3.843, -9.611, 6.115], [-7.716, -9.61, 6.121], [-5.778, -9.593, 7.45], [-5.763, -5.783, 7.439], [-9.632, -9.604, 7.482], [-9.656, -13.424, 7.456], [-1.896, -1.959, 7.456], [-5.782, -13.479, 7.472], [-5.782, -1.936, 7.485], [-1.883, -5.797, 7.5], [-9.795, -15.358, 8.782], [-5.854, -11.517, 8.784], [-9.658, -11.508, 8.826], [-1.831, -0.053, 8.805], [-5.694, -7.674, 8.836], [-5.834, -3.896, 8.813], [-9.59, -7.72, 8.871], [-1.787, -3.855, 8.848], [-7.744, -15.35, 10.024], [-3.774, -3.891, 10.134], [-3.911, -11.568, 10.201], [-7.619, -7.678, 10.269], [-7.805, -11.514, 10.299], [-3.813, -7.702, 10.327], [-7.697, -3.813, 10.469], [-0.088, -0.047, 10.496], [-5.598, -1.922, 10.668], [-5.898, -13.462, 10.731], [-5.693, -9.625, 10.872], [-9.763, -13.484, 10.918], [-1.851, -5.88, 10.979], [-5.682, -5.675, 11.002], [-2.187, -1.876, 11.123], [-8.162, -9.563, 11.69], [-2.92, -9.723, 11.74], [-7.774, -14.96, 12.496], [-7.472, -1.745, 12.676], [-4.484, -12.001, 12.679], [-3.41, -4.179, 12.611], [-4.093, -7.344, 12.969], [-6.976, -7.176, 12.957], [-5.055, -14.835, 13.168], [-8.093, -4.531, 13.106], [-9.405, -12.125, 13.42], [-4.839, -2.018, 13.525], [-6.618, -10.058, 13.613], [-9.274, -8.203, 13.875], [-10.07, -14.959, 14.09], [-6.813, -12.83, 14.233], [-5.423, -5.136, 14.196], [-2.006, -2.366, 14.213], [-3.796, -10.044, 14.475], [-4.113, -12.984, 15.266], [-3.511, -0.148, 15.22], [-6.921, -2.863, 15.187], [-2.578, -5.56, 14.904], [-5.69, -8.005, 15.348], [-8.745, -10.433, 15.494], [-0.73, -0.446, 15.993], [-4.094, -3.153, 16.013], [-7.576, -5.795, 15.858], [-2.922, -8.133, 16.319], [-5.981, -10.845, 16.286], [-9.057, -13.286, 16.149], [-5.724, -0.772, 16.926], [-1.371, -3.324, 16.92], [-4.676, -5.861, 16.974], [-7.817, -8.449, 17.184], [-3.233, -11.068, 17.193], [-6.325, -13.64, 17.12], [-3.58, -13.907, 18.016], [-2.956, -1.05, 17.882], [-6.317, -3.626, 17.823], [-1.866, -6.05, 17.896], [-5.059, -8.79, 18.104], [-8.147, -11.388, 18.124], [-0.214, -1.295, 18.802], [-3.528, -3.834, 18.774], [-6.782, -6.404, 18.786], [-2.243, -9.117, 18.983], [-5.374, -11.679, 19.012], [-8.544, -14.204, 18.949], [-5.8, -14.442, 19.919], [-5.181, -1.578, 19.697], [-8.437, -4.117, 19.69], [-3.97, -6.745, 19.744], [-7.176, -9.39, 19.906], [-10.312, -11.939, 19.944], [-2.386, -1.825, 20.655], [-5.699, -4.365, 20.56], [-8.918, -7.033, 20.649], [-4.374, -9.665, 20.816], [-7.556, -12.164, 20.846], [-10.742, -14.724, 20.846], [-7.377, -2.112, 21.579], [-2.891, -4.668, 21.438], [-6.138, -7.33, 21.482], [-9.302, -9.878, 21.773], [-4.744, -12.456, 21.809], [-7.972, -14.983, 21.785]]}, "structure_relaxed_in_r2scan": {"lattice_angstrom": [[-7.693, 0.0, 0.0], [-3.846, -15.386, 0.0], [-2.637, -1.705, 36.297]], "species": ["Ag", "Ag", "Ag", "Ag", "Ag", "Ag", "Ag", "Ag", "Ag", "Ag", "Ag", "Ag", "Ag", "Ag", "Ag", "Ag", "Ag", "Si", "Sc", "Sc", "Sc", "Sc", "Sc", "Si", "Sc", "Si", "Ag", "Si", "Sc", "Si", "Si", "Si", "Si", "Si", "Si", "Si", "Si", "Sc", "Si", "Si", "Si", "Si", "Si", "Si", "Si", "Si", "Si", "Si", "Si", "Si", "Si", "Si", "Si", "Si", "Si", "Si", "Si", "Si", "Si", "Si", "Si", "Si", "Si", "Si", "Si", "Si", "Si", "Si", "Si", "Si", "Si", "Si", "Si", "Si", "Si", "Si", "Si", "Si", "Si", "Si", "Si", "Si", "Si", "Si", "Si", "Si", "Si", "Si", "Si", "Si", "Si", "Si", "Si", "Si", "Si", "Si", "Si", "Si", "Si", "Si", "Si", "Si", "Si", "Si", "Si", "Si", "Si", "Si", "Si", "Si", "Si", "Si", "Si", "Si", "Si", "Si", "Si", "Si", "Si", "Si", "Si", "Si", "Si", "Si", "Si", "Si", "Si", "Si", "Si", "Si", "Si", "Si", "Si", "Si", "Si", "Si", "Si", "Si", "Si", "Si", "Si", "Si", "Si", "Si", "Si", "Si", "Si", "Si", "Si", "Si", "Sc", "Sc", "Sc", "Sc", "Sc", "Sc", "Sc", "Si", "Ag", "Ag", "Ag", "Ag", "Ag", "Ag", "Ag", "Ag", "Ag", "Ag", "Ag", "Ag", "Ag", "Ag", "Ag", "Ag", "Ag", "Ag", "Ag", "Ag", "Ag", "Ag", "Ag", "Ag", "Sc", "Sc", "Sc", "Sc", "Sc", "Sc", "Ag", "Ag", "Ag", "Ag", "Ag", "Ag", "Ag", "Ag", "Ag", "Ag", "Ag", "Ag", "Ag", "Ag", "Ag", "Ag", "Ag", "Ag", "Ag", "Ag", "Ag", "Ag", "Ag", "Ag", "Sc", "Sc", "Sc", "Sc", "Sc", "Sc", "Ag", "Ag", "Ag", "Ag", "Ag", "Ag"], "cartesian_positions_angstrom": [[-1.888, -0.662, -13.882], [-5.2, -3.404, -13.893], [-7.065, -10.987, -13.579], [-8.352, -5.92, -13.755], [-3.802, -8.421, -13.593], [-10.311, -13.666, -13.496], [-2.392, -3.67, -13.171], [-4.283, -11.181, -12.82], [-6.949, -1.064, -12.874], [-7.509, -13.874, -12.701], [-8.824, -8.649, -12.641], [-5.554, -6.162, -12.804], [-3.983, -1.503, -12.327], [-7.382, -3.845, -12.158], [-5.867, -8.871, -11.816], [-2.845, -6.189, -11.995], [-9.168, -11.614, -11.701], [-3.699, -13.049, -11.089], [-5.542, -15.222, -10.963], [-6.325, -12.0, -10.8], [-7.692, -6.583, -10.863], [-9.375, -14.988, -10.734], [-5.025, -4.189, -10.687], [-7.946, -9.635, -10.372], [-1.886, -3.772, -10.439], [-7.436, -1.862, -10.416], [-3.867, -10.479, -10.186], [-3.705, -1.769, -9.936], [-3.998, -7.495, -9.774], [-5.94, -9.587, -9.088], [-1.904, -5.835, -8.914], [-9.696, -9.55, -8.872], [-6.0, -5.839, -8.847], [-5.005, -13.433, -8.821], [-10.313, -13.298, -8.845], [-5.736, -1.945, -8.736], [-1.641, -1.845, -8.683], [-7.675, -13.495, -8.215], [-5.77, -11.448, -7.594], [-5.826, -7.75, -7.532], [-9.664, -15.363, -7.482], [-9.663, -11.426, -7.472], [-1.949, -7.67, -7.471], [-5.659, -15.315, -7.414], [-1.886, -3.916, -7.494], [-5.769, -3.945, -7.48], [-3.852, -0.017, -6.114], [-7.687, -11.532, -6.132], [-7.709, -7.703, -6.126], [0.048, 0.006, -6.041], [-3.885, -11.518, -6.116], [-3.89, -7.699, -6.13], [-3.829, -3.848, -6.144], [-7.679, -3.852, -6.119], [-7.693, -13.462, -4.76], [-7.693, -9.616, -4.76], [-7.693, -5.77, -4.76], [-3.846, -13.462, -4.76], [-3.846, -9.616, -4.76], [-3.846, -5.77, -4.76], [-3.846, -1.923, -4.76], [-7.693, -1.923, -4.76], [-1.923, -1.923, -3.4], [-5.77, -13.462, -3.4], [-5.77, -9.616, -3.4], [-5.77, -1.923, -3.4], [-9.616, -13.462, -3.4], [-9.616, -9.616, -3.4], [-1.923, -5.77, -3.4], [-5.77, -5.77, -3.4], [-1.923, 0.0, -2.04], [-5.77, -11.539, -2.04], [-5.77, -7.693, -2.04], [-5.77, 0.0, -2.04], [-9.616, -11.539, -2.04], [-9.616, -7.693, -2.04], [-1.923, -3.846, -2.04], [-5.77, -3.846, -2.04], [-7.693, -3.846, -0.68], [0.0, 0.0, -0.68], [-3.846, -11.539, -0.68], [-3.846, -3.846, -0.68], [-3.846, 0.0, -0.68], [-7.693, -11.539, -0.68], [-7.693, -7.693, -0.68], [-3.846, -7.693, -0.68], [-7.693, -1.923, 0.68], [-3.846, -13.462, 0.68], [-3.846, -9.616, 0.68], [-3.846, -1.923, 0.68], [-7.693, -13.462, 0.68], [-7.693, -9.616, 0.68], [-7.693, -5.77, 0.68], [-3.846, -5.77, 0.68], [-5.77, -5.77, 2.04], [-5.77, -1.923, 2.04], [-9.616, -13.462, 2.04], [-1.923, -5.77, 2.04], [-1.923, -1.923, 2.04], [-5.77, -13.462, 2.04], [-5.77, -9.616, 2.04], [-9.616, -9.616, 2.04], [-5.77, -3.846, 3.4], [-5.77, 0.0, 3.4], [-9.616, -11.539, 3.4], [-1.923, -3.846, 3.4], [-1.923, 0.0, 3.4], [-5.77, -11.539, 3.4], [-5.77, -7.693, 3.4], [-9.616, -7.693, 3.4], [-3.846, -7.693, 4.76], [-3.846, -3.846, 4.76], [-3.846, 0.0, 4.76], [-7.693, -7.693, 4.76], [-7.693, -3.846, 4.76], [0.0, 0.0, 4.76], [-3.846, -11.539, 4.76], [-7.693, -11.539, 4.76], [-3.806, -5.763, 6.127], [-3.842, -1.928, 6.138], [-7.711, -13.47, 6.133], [-7.694, -5.781, 6.109], [-7.685, -1.929, 6.11], [-3.861, -13.452, 6.115], [-3.833, -9.613, 6.122], [-7.705, -9.609, 6.124], [-5.765, -9.586, 7.452], [-5.757, -5.795, 7.431], [-9.617, -9.598, 7.502], [-9.648, -13.43, 7.478], [-1.896, -1.946, 7.468], [-5.778, -13.463, 7.476], [-5.78, -1.953, 7.483], [-1.884, -5.788, 7.503], [-9.79, -15.375, 8.782], [-5.857, -11.505, 8.78], [-9.631, -11.503, 8.85], [-1.852, -0.037, 8.808], [-5.684, -7.672, 8.829], [-5.837, -3.922, 8.798], [-9.58, -7.708, 8.882], [-1.785, -3.85, 8.85], [-7.744, -15.356, 10.067], [-3.761, -3.9, 10.141], [-3.896, -11.577, 10.216], [-7.601, -7.638, 10.278], [-7.79, -11.542, 10.36], [-3.813, -7.69, 10.34], [-7.699, -3.823, 10.481], [-0.091, -0.053, 10.514], [-5.592, -1.945, 10.642], [-5.892, -13.466, 10.725], [-5.696, -9.637, 10.885], [-9.762, -13.51, 10.941], [-1.868, -5.883, 11.059], [-5.676, -5.656, 11.054], [-2.197, -1.868, 11.178], [-8.169, -9.535, 11.644], [-2.91, -9.717, 11.728], [-7.802, -14.958, 12.525], [-7.447, -1.683, 12.676], [-4.515, -11.986, 12.687], [-3.414, -4.161, 12.622], [-4.122, -7.359, 12.965], [-7.001, -7.158, 12.966], [-5.126, -14.851, 13.222], [-8.078, -4.488, 13.103], [-9.46, -12.159, 13.438], [-4.833, -2.01, 13.519], [-6.64, -10.021, 13.607], [-9.305, -8.187, 13.862], [-10.095, -14.968, 14.135], [-6.863, -12.787, 14.254], [-5.413, -5.143, 14.206], [-1.991, -2.352, 14.225], [-3.817, -10.049, 14.482], [-4.155, -13.0, 15.277], [-3.524, -0.144, 15.231], [-6.909, -2.838, 15.178], [-2.567, -5.551, 14.898], [-5.666, -7.983, 15.34], [-8.749, -10.446, 15.466], [-0.748, -0.444, 16.025], [-4.082, -3.159, 16.018], [-7.556, -5.769, 15.874], [-2.916, -8.133, 16.324], [-5.997, -10.83, 16.283], [-9.092, -13.282, 16.167], [-5.725, -0.775, 16.942], [-1.362, -3.318, 16.929], [-4.671, -5.856, 16.978], [-7.808, -8.458, 17.166], [-3.244, -11.056, 17.174], [-6.351, -13.636, 17.136], [-3.597, -13.904, 18.017], [-2.965, -1.054, 17.891], [-6.316, -3.615, 17.817], [-1.872, -6.051, 17.887], [-5.055, -8.783, 18.086], [-8.165, -11.368, 18.117], [-0.212, -1.293, 18.818], [-3.522, -3.834, 18.785], [-6.782, -6.405, 18.768], [-2.234, -9.112, 18.96], [-5.379, -11.67, 19.005], [-8.555, -14.196, 18.951], [-5.803, -14.436, 19.911], [-5.177, -1.576, 19.698], [-8.435, -4.12, 19.684], [-3.974, -6.736, 19.732], [-7.154, -9.391, 19.894], [-10.319, -11.932, 19.923], [-2.387, -1.832, 20.646], [-5.694, -4.377, 20.562], [-8.918, -7.043, 20.626], [-4.357, -9.64, 20.806], [-7.561, -12.16, 20.831], [-10.752, -14.727, 20.83], [-7.384, -2.119, 21.571], [-2.894, -4.681, 21.452], [-6.14, -7.317, 21.474], [-9.285, -9.878, 21.736], [-4.744, -12.434, 21.782], [-7.975, -14.99, 21.794]]}}], "notes_on_the_results": {"notes": ["at electron barriers under 0.11 eV the Fermi level is inside r²SCAN's own conduction band, whose electrons may hold the barrier up", "in 1 of its 2 cells the two crystals have mixed, so the interface isn't abrupt: the barrier there is that of the mixed layer found, and not of the contact's own crystal and face, and the interface energy includes the heat of that reaction, as far as this thin cell and short search let it go", "the search could add or remove atoms at the chemical potentials given, as if from a reservoir, and the interface energy includes what that gained; had the two crystals been their only source, with pure elements left over, the same cells would give 0.83 J/m², or less if those elements reacted in turn"]}, "run_times": ["structure search with the learned potential PET-MAD, 2 runs (114 to 224 atoms): 433 to 769 s each on 16 vCPUs (Intel Xeon).", "r²SCAN relaxation in our DFT code, 2 runs (114 to 224 atoms): 181 to 422 s each on 16 vCPUs (AMD EPYC, Intel Xeon).", "r²SCAN single point in our DFT code (114 atoms): 704 s on 16 vCPUs (AMD EPYC).", "r²SCAN single point in our DFT code (224 atoms): 130 s on 60 vCPUs (AMD EPYC)."]}